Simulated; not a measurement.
{"property": "hyperfine couplings of a paramagnetic defect, as ESR and ENDOR would see them", "host": "4H-SiC", "formula": "SiC", "defect": "Be on a site of C", "symbol": "Be_C", "charge": 3, "spin_S": "1/2", "lies_on": "the quasi-cubic site of C", "method": "Every coupling is calculated by DFT, and not measured, in the plane-wave PAW program VASP 6.6.1 (a patched build), with the tensors as in Szász, Hornos, Marsman and Gali (Phys. Rev. B 88, 075202). Each is under its method's name: the screened hybrid HSE06; DD-PBE0, an unscreened hybrid with a share of 1/ε∞ = 0.151 of exact exchange (with ε∞ from r²SCAN in our DFT code); the meta-GGA r²SCAN; or the GGA PBEsol. With less exact exchange a trapped carrier tends to spread further. The cell has 160 sites, on r²SCAN's lattice from our DFT code, with the Γ point alone, a cutoff of 400 eV and the PAW files Be_sv, C and Si_GW. The starting structure and the spin came from an earlier search over sites, shapes and spins, in r²SCAN and HSE06 in our DFT code. HSE06 relaxed it at that spin, aiming at forces under 0.05 eV/Å. Each method was then made self-consistent at that one structure and spin, from HSE06's orbitals. To show the one k-point's error, which is probably smaller in the hybrids, PBEsol was also run on a 2×2×2 Monkhorst–Pack mesh. The contact term includes VASP's perturbative term for the core's polarisation at C, which VASP finds with a GGA's potential in every method. It leaves out the frozen core's polarisation at Si. The calculation is scalar-relativistic, with no spin–orbit coupling, and so has no g shift and no orbital term. It has no vibrations either. Nuclear spins, moments and abundances are from EasySpin's table, after Stone (IAEA INDC(NDS)-0658 and 0650).", "lab_check": "For nuclei other than transition-metal guests' own, the method passed its check against 73 measured couplings of 45 centres: HSE06's median error in a coupling's size was 7%, with 65 within 30%. DD-PBE0's was 7%, r²SCAN's 10% and PBEsol's 19%. HSE06's median error in 16 measured quadrupole couplings' sizes was 8%, and 58 of 71 centres had the point group of their source's model. Signs weren't checked, and many of the measured values were read from abstracts or from others' tables. Another 8 measured centres have no finished calculation.", "known_error": "In tests in HSE06 on a few centres, the largest coupling of the atom with the most spin changed by up to 7% in a cell twice as large (5 centres, in SiC, AlN, Si₃N₄ and HfO₂), by up to 3% with a higher cutoff and finer grids (9 centres), and by under 1% when relaxed further (10). In the first two of those tests, weaker couplings changed by up to 11% and 6%. All of those were at the Γ point. For five more centres in smaller cells of InGaZnO₄, In₂O₃ and ZnO, three of them at a mean-value point, the higher cutoff and finer grids changed none by over 4%. In narrower gaps the spin reaches further, and the errors are larger: for Se⁺ in Si, in PBEsol, 512 sites on a mesh changed the nearest Si's coupling by about 20%, and a weaker one by over a factor of two. Each PAW file was tested on a few small radicals or free ions, against all-electron X2C in PySCF in the same functional, with the coupling's operator by our own code. Each isotope below has VASP's error in a for the worst test with s-like spin, and for the worst with pure p or d spin, whose a comes from polarisation alone, where there was such a test. Those errors are percentages of the all-electron HSE06 value, and a positive one lies on the side away from zero. With p or d spin, much of r²SCAN's and PBEsol's difference from HSE06 in a is this error in the core's treatment, so b and the atoms' spins compare the functionals more fairly. The field gradients weren't tested in that way. Quadrupole couplings of B, Zn, Ga, Ge and In may be somewhat off. Searching 47 defects again, with three times the random moves, found a state that was over 0.1 eV lower at 5 of their 154 stable charges (3%), all in oxides.", "definitions": "Couplings are for H = S·A·I, with the state's whole spin S, and include the sign of the isotope's magnetic moment. The isotropic part a is the contact term. The axial part b is half of the dipolar principal value of largest size, so an axial tensor has a + 2b along its axis and a − b across it. At g = 2, 28.0 MHz splits a line by 1 mT. Vzz is the electric field gradient's principal value of largest size, and η is |Vxx − Vyy|/|Vzz|. In the methods other than HSE06, b and Vzz are from the principal values whose axes lie nearest to HSE06's. An atom's spin is the net spin, in electrons, of all the space that is nearer to it than to any other atom, so a vacancy's is shared among its neighbours. The parts by angular momentum are those within its PAW sphere, which misses much of a diffuse orbital and can take in some of a neighbour's. Places are in Å from the defect's middle. They and the axes are in the Cartesian frame of the primitive cell below. A small v is a vacancy.", "notes": ["The quadrupole coupling of Be may be somewhat too large, through its PAW file.", "In r²SCAN the a of Be is a little rough. "], "structure_in_HSE06": {"in_words": "One Be lies between the sites, with 3 C at 1.83 to 1.84 Å and 6 Si at 2.24 to 2.37 Å. A 4-fold site of C is empty, 1.88 Å from the Be.", "atoms_as_element_x_y_z_spin": ["Be -0.01 -0.87 -0.35 0.10", "C 0.01 -0.96 -2.17 0.07", "C -1.47 -1.76 0.31 0.01", "C 1.48 -1.73 0.32 0.00", "Si 1.64 0.04 1.08 0.09", "Si -1.65 -0.03 1.04 0.01", "Si 0.04 2.75 1.08 0.24", "Si -0.02 0.88 -1.75 0.18", "Si -1.61 -1.86 -1.64 0.00", "Si 1.63 -1.85 -1.63 0.00", "Si 0.01 -2.76 1.04 0.00"]}, "spin_on_all_atoms_by_element": {"HSE06": {"Be": 0.1, "C": 0.27, "Si": 0.63}, "DD-PBE0": {"Be": 0.1, "C": 0.28, "Si": 0.62}, "r²SCAN": {"Be": 0.1, "C": 0.27, "Si": 0.63}, "PBEsol": {"Be": 0.1, "C": 0.3, "Si": 0.61}, "PBEsol on the mesh": {"Be": 0.1, "C": 0.3, "Si": 0.61}}, "isotopes": {"⁹Be": {"I": "3/2", "γ/2π_MHz/T": -5.983, "Q_barn": 0.0529, "natural_abundance_percent": 100.0, "tests_on_radicals": {"with s-like spin": {"all_electron_a_in_HSE06_MHz": -180, "VASP's_error_percent": {"HSE06": 0, "r²SCAN": -8, "PBEsol": 1}}, "VASP's_error_in_b_in_HSE06_percent": -4}}, "²⁹Si": {"I": "1/2", "γ/2π_MHz/T": -8.465, "natural_abundance_percent": 4.6832, "tests_on_radicals": {"with s-like spin": {"all_electron_a_in_HSE06_MHz": -416, "VASP's_error_percent": {"HSE06": 1, "r²SCAN": -5, "PBEsol": 2}}, "with pure p spin": {"all_electron_a_in_HSE06_MHz": -145, "VASP's_error_percent": {"HSE06": 3, "r²SCAN": -15, "PBEsol": 8}}, "VASP's_error_in_b_in_HSE06_percent": -1}}, "¹³C": {"I": "1/2", "γ/2π_MHz/T": 10.708, "natural_abundance_percent": 1.07, "tests_on_radicals": {"with s-like spin": {"all_electron_a_in_HSE06_MHz": 288, "VASP's_error_percent": {"HSE06": 1, "r²SCAN": 9, "PBEsol": 5}}, "with pure p spin": {"all_electron_a_in_HSE06_MHz": 83.2, "VASP's_error_percent": {"HSE06": 5, "r²SCAN": 40, "PBEsol": 19}}, "VASP's_error_in_b_in_HSE06_percent": 3}}}, "about_the_shells": "No symmetry was imposed on the runs. The approximate point group has those of the crystal's operations that keep the nearby atoms within 0.07 Å (0.2 Å in a flexible network, if its bonds match), and the main spins and their couplings within 15%, in HSE06 or on a mesh if one was run. Spins and tensors are averaged over it, since the supercell and its k-point often have less symmetry than the defect. Where they split like nuclei by more than that, the group found is too low. A shell is the nuclei of one element that lie about as far from the defect's middle and whose principal values match within about 5% of the largest, by symmetry or by chance. Its values are their mean, and its place, neighbours and axis are those of one of them. Only the defect's own atoms, those with the most spin and the most strongly coupled are given, and none that lies nearly as close to the defect's image in the next cell. The values are for one frozen structure, whose spin can be gathered on fewer atoms than ESR finds. A real centre that hops or tunnels between like distortions shows their average, and one on another of the host's sites may differ.", "approximate_point_group": "C1", "shells": [{"nucleus": "⁹Be", "count": 1, "role": "the defect's own", "place_Å": "-0.01 -0.87 -0.35", "from_the_nearest_atom_with_the_most_spin_Å": 3.9, "neighbours": "3 C at 1.83 to 1.84 Å and 6 Si at 2.24 to 2.37 Å", "spin_on_each_atom": {"HSE06": 0.101, "DD-PBE0": 0.099, "r²SCAN": 0.101, "PBEsol": 0.095, "PBEsol on the mesh": 0.096}, "spin_in_its_sphere_in_HSE06": {"s": 0.009, "p": 0.034}, "isotropic_a_MHz": {"HSE06": -12.6, "DD-PBE0": -12.0, "r²SCAN": -13.1, "PBEsol": -10.2, "PBEsol on the mesh": -11.9}, "axial_b_MHz": {"HSE06": -1.73, "DD-PBE0": -1.67, "r²SCAN": -1.73, "PBEsol": -1.5, "PBEsol on the mesh": -1.47}, "principal_values_in_HSE06_MHz": [-16.1, -11.0, -10.8], "axis_of_b_in_HSE06": "-0.17 0.98 -0.10", "quadrupole_coupling_eQVzz/h_MHz": {"HSE06": -0.25, "DD-PBE0": -0.25, "r²SCAN": -0.23, "PBEsol": -0.23, "PBEsol on the mesh": -0.23}}, {"nucleus": "²⁹Si", "count": 1, "role": "the one with the most spin in HSE06", "place_Å": "0.04 2.75 1.08", "neighbours": "3 C at 1.85 to 1.88 Å", "spin_on_each_atom": {"HSE06": 0.239, "DD-PBE0": 0.227, "r²SCAN": 0.237, "PBEsol": 0.196, "PBEsol on the mesh": 0.225}, "spin_in_its_sphere_in_HSE06": {"s": 0.017, "p": 0.081, "d": 0.005}, "isotropic_a_MHz": {"HSE06": -148, "DD-PBE0": -141, "r²SCAN": -173, "PBEsol": -129, "PBEsol on the mesh": -144}, "axial_b_MHz": {"HSE06": -27.6, "DD-PBE0": -26.4, "r²SCAN": -27.5, "PBEsol": -22.8, "PBEsol on the mesh": -26.8}, "principal_values_in_HSE06_MHz": [-203, -121, -119], "axis_of_b_in_HSE06": "-0.03 0.96 0.28"}, {"nucleus": "²⁹Si", "count": 1, "place_Å": "-0.02 0.88 -1.75", "from_the_nearest_atom_with_the_most_spin_Å": 3.4, "neighbours": "3 C at 1.82 to 1.89 Å and 1 Be at 2.24 Å", "spin_on_each_atom": {"HSE06": 0.178, "DD-PBE0": 0.172, "r²SCAN": 0.178, "PBEsol": 0.16, "PBEsol on the mesh": 0.146}, "spin_in_its_sphere_in_HSE06": {"s": 0.013, "p": 0.073, "d": 0.009}, "isotropic_a_MHz": {"HSE06": -105, "DD-PBE0": -102, "r²SCAN": -125, "PBEsol": -102, "PBEsol on the mesh": -90.6}, "axial_b_MHz": {"HSE06": -25.5, "DD-PBE0": -24.8, "r²SCAN": -25.4, "PBEsol": -22.8, "PBEsol on the mesh": -20.8}, "principal_values_in_HSE06_MHz": [-156, -80.4, -78.5], "axis_of_b_in_HSE06": "-0.03 -0.07 1.00"}, {"nucleus": "²⁹Si", "count": 1, "place_Å": "1.64 0.04 1.08", "from_the_nearest_atom_with_the_most_spin_Å": 3.15, "neighbours": "3 C at 1.84 to 1.93 Å and 1 Be at 2.37 Å", "spin_on_each_atom": {"HSE06": 0.088, "DD-PBE0": 0.09, "r²SCAN": 0.095, "PBEsol": 0.09, "PBEsol on the mesh": 0.086}, "spin_in_its_sphere_in_HSE06": {"s": 0.005, "p": 0.018, "d": 0.007}, "isotropic_a_MHz": {"HSE06": -47.7, "DD-PBE0": -50.3, "r²SCAN": -66.7, "PBEsol": -56.7, "PBEsol on the mesh": -45.2}, "axial_b_MHz": {"HSE06": -7.03, "DD-PBE0": -7.38, "r²SCAN": -8.3, "PBEsol": -7.67, "PBEsol on the mesh": -6.66}, "principal_values_in_HSE06_MHz": [-61.8, -41.6, -39.8], "axis_of_b_in_HSE06": "0.77 -0.61 0.18"}, {"nucleus": "¹³C", "count": 1, "place_Å": "0.01 -0.96 -2.17", "from_the_nearest_atom_with_the_most_spin_Å": 4.94, "neighbours": "1 Be at 1.83 Å and 4 Si at 1.89 to 1.95 Å", "spin_on_each_atom": {"HSE06": 0.068, "DD-PBE0": 0.067, "r²SCAN": 0.069, "PBEsol": 0.065, "PBEsol on the mesh": 0.063}, "spin_in_its_sphere_in_HSE06": {"s": 0.006, "p": 0.033}, "isotropic_a_MHz": {"HSE06": 35.7, "DD-PBE0": 34.2, "r²SCAN": 41.4, "PBEsol": 31.9, "PBEsol on the mesh": 28.9}, "core's_part_of_a_in_HSE06_MHz": -6.34, "axial_b_MHz": {"HSE06": 6.6, "DD-PBE0": 6.47, "r²SCAN": 6.75, "PBEsol": 6.02, "PBEsol on the mesh": 5.98}, "principal_values_in_HSE06_MHz": [48.9, 29.2, 28.9], "axis_of_b_in_HSE06": "-0.02 0.76 0.65"}, {"nucleus": "²⁹Si", "count": 1, "place_Å": "0.01 0.89 3.53", "from_the_nearest_atom_with_the_most_spin_Å": 3.07, "neighbours": "4 C at 1.87 to 1.89 Å", "spin_on_each_atom": {"HSE06": 0.007, "DD-PBE0": 0.007, "r²SCAN": 0.006, "PBEsol": 0.008, "PBEsol on the mesh": 0.008}, "spin_in_its_sphere_in_HSE06": {"s": 0.004, "p": 0.001}, "isotropic_a_MHz": {"HSE06": -34.1, "DD-PBE0": -33.9, "r²SCAN": -34.3, "PBEsol": -33.6, "PBEsol on the mesh": -31.3}, "axial_b_MHz": {"HSE06": -0.89, "DD-PBE0": -0.86, "r²SCAN": -0.89, "PBEsol": -0.77, "PBEsol on the mesh": -0.88}, "principal_values_in_HSE06_MHz": [-35.9, -33.3, -33.1], "axis_of_b_in_HSE06": "-0.43 -0.63 0.64"}, {"nucleus": "¹³C", "count": 1, "place_Å": "0.01 2.67 2.93", "from_the_nearest_atom_with_the_most_spin_Å": 1.85, "neighbours": "4 Si at 1.85 to 1.89 Å", "spin_on_each_atom": {"HSE06": 0.042, "DD-PBE0": 0.042, "r²SCAN": 0.041, "PBEsol": 0.04, "PBEsol on the mesh": 0.044}, "spin_in_its_sphere_in_HSE06": {"s": 0.003, "p": 0.019}, "isotropic_a_MHz": {"HSE06": 19.3, "DD-PBE0": 18.1, "r²SCAN": 23.0, "PBEsol": 15.4, "PBEsol on the mesh": 16.3}, "core's_part_of_a_in_HSE06_MHz": -3.71, "axial_b_MHz": {"HSE06": 4.12, "DD-PBE0": 4.04, "r²SCAN": 4.21, "PBEsol": 3.71, "PBEsol on the mesh": 4.21}, "principal_values_in_HSE06_MHz": [27.5, 15.4, 14.9], "axis_of_b_in_HSE06": "0.00 0.52 0.85"}, {"nucleus": "¹³C", "count": 1, "place_Å": "1.55 -0.01 2.92", "from_the_nearest_atom_with_the_most_spin_Å": 3.64, "neighbours": "4 Si at 1.84 to 1.90 Å", "spin_on_each_atom": {"HSE06": 0.026, "DD-PBE0": 0.026, "r²SCAN": 0.026, "PBEsol": 0.027, "PBEsol on the mesh": 0.024}, "spin_in_its_sphere_in_HSE06": {"s": 0.002, "p": 0.013}, "isotropic_a_MHz": {"HSE06": 15.1, "DD-PBE0": 14.7, "r²SCAN": 17.5, "PBEsol": 13.8, "PBEsol on the mesh": 12.7}, "core's_part_of_a_in_HSE06_MHz": -2.34, "axial_b_MHz": {"HSE06": 2.66, "DD-PBE0": 2.68, "r²SCAN": 2.68, "PBEsol": 2.63, "PBEsol on the mesh": 2.42}, "principal_values_in_HSE06_MHz": [20.4, 12.5, 12.3], "axis_of_b_in_HSE06": "0.27 -0.15 0.95"}], "agreement_between_methods": {"about": "Each is against HSE06. The overlap is 1 − Σ|s − s′|/Σ(|s| + |s′|) over all atoms, and is 1 where their spins are the same. The counts and the mean are over the shells above that have a principal value of 5 MHz or more in HSE06, and the mean is of the changes' sizes, in the principal value whose axis lies nearest to that of HSE06's largest.", "DD-PBE0": {"overlap_of_the_atoms'_spins": 0.98, "shells_with_the_same_sign_of_a": "8 of 8", "same_strongest_shell": true, "mean_change_in_the_largest_principal_value_percent": 4}, "r²SCAN": {"overlap_of_the_atoms'_spins": 0.98, "shells_with_the_same_sign_of_a": "8 of 8", "same_strongest_shell": true, "mean_change_in_the_largest_principal_value_percent": 13}, "PBEsol": {"overlap_of_the_atoms'_spins": 0.93, "shells_with_the_same_sign_of_a": "8 of 8", "same_strongest_shell": true, "mean_change_in_the_largest_principal_value_percent": 11}}, "host_crystal": {"space_group": "P6_3mc", "primitive_cell_Å": ["3.0779 0.0000 0.0000", "-1.5390 2.6655 0.0000", "0.0000 0.0000 10.0772"], "supercell_matrix": [[0, 4, 0], [2, -1, -1], [-5, -2, 0]], "nearest_image_Å": 12.3}, "run_times": ["a rough start in PBEsol or PBEsol+U, an HSE06 relaxation, and the couplings in HSE06 and then in the three other methods, and in PBEsol on a mesh, in VASP (160 atoms): 31,373 s on 16 vCPUs (Intel Xeon)."]}